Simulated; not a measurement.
{"material": "amorphous As₃₆S₃₃Se₃₁", "nominal_atomic_percent": {"As": 36.0, "S": 33.0, "Se": 31.0}, "how_its_cells_were_made": "A learned potential (a NEP) cooled 6 melts of about 100 atoms (starting temperature 1200 K) at 0.7 K/ps, under 0.3 GPa, and another, PET-MAD, annealed them. VASP, in r²SCAN+rVV10 without spin, then relaxed each glass's atoms and volume at 0 K. The melts were cooled under a load, which was chosen to bring six trial glasses near their measured densities. So fast a quench leaves more disorder than a real glass has, and the composition may really crystallise or unmix.", "cell": "Number 6 of 6. One cell's values scatter about the glass's.", "atoms_in_the_cell": {"As": 36, "S": 33, "Se": 31}, "structure": {"method": "A learned potential's quench, last relaxed in r²SCAN+rVV10 by our DFT code.", "cubic_cell_side_angstrom": 13.997, "positions_angstrom": {"As": [[8.65, 0.03, 5.64], [4.56, 10.97, 10.79], [6.07, 3.07, 1.65], [12.31, 0.44, 9.39], [11.22, 2.34, 6.0], [12.62, 4.95, 3.25], [12.51, 8.1, 10.67], [8.68, 2.89, 13.33], [1.47, 7.77, 0.76], [7.23, 13.53, 12.23], [2.26, 0.23, 13.1], [6.58, 7.42, 1.25], [9.96, 9.1, 8.72], [8.65, 7.12, 6.03], [13.7, 12.16, 5.07], [6.51, 12.41, 7.82], [1.7, 1.89, 10.13], [13.12, 10.3, 7.97], [10.4, 10.8, 4.63], [13.98, 10.73, 13.89], [1.88, 4.6, 8.37], [7.36, 7.04, 12.3], [2.9, 4.78, 11.85], [6.94, 5.48, 8.75], [3.5, 1.91, 4.44], [5.63, 8.33, 4.3], [2.76, 6.73, 5.99], [4.41, 9.44, 7.58], [1.95, 10.33, 2.86], [11.26, 12.31, 1.6], [9.46, 5.96, 2.79], [8.0, 12.91, 2.39], [5.49, 2.46, 12.08], [0.85, 1.88, 1.97], [3.64, 5.03, 2.53], [9.77, 3.81, 8.83]], "S": [[9.49, 13.55, 0.82], [4.88, 8.71, 10.51], [1.38, 3.09, 12.03], [3.05, 12.11, 13.67], [9.07, 5.94, 9.31], [12.93, 1.41, 3.17], [1.25, 5.52, 0.58], [8.25, 12.28, 10.59], [10.27, 10.43, 2.38], [8.33, 8.19, 0.02], [2.73, 10.77, 12.16], [4.48, 3.77, 10.54], [3.99, 3.58, 0.81], [5.34, 7.2, 13.33], [12.55, 10.2, 5.03], [5.66, 4.43, 3.43], [0.11, 11.39, 2.08], [10.75, 1.01, 7.79], [10.32, 4.16, 12.44], [7.69, 12.0, 5.91], [7.55, 2.96, 11.34], [6.07, 13.09, 1.17], [2.41, 8.41, 7.46], [6.91, 8.56, 10.55], [1.71, 11.1, 4.98], [8.12, 13.54, 9.0], [7.56, 4.47, 0.57], [5.67, 0.15, 6.6], [7.93, 8.57, 4.42], [6.64, 6.98, 7.04], [4.32, 1.37, 7.59], [2.62, 1.16, 6.45], [10.98, 11.07, 8.21]], "Se": [[13.5, 1.86, 5.31], [11.85, 2.55, 12.7], [1.97, 6.21, 10.15], [6.59, 11.65, 13.57], [3.97, 5.02, 7.26], [13.12, 4.94, 0.87], [13.58, 2.41, 9.07], [11.74, 11.47, 13.39], [10.69, 13.21, 4.56], [2.37, 0.31, 3.01], [0.08, 0.4, 0.19], [5.48, 9.37, 2.13], [8.65, 5.02, 4.85], [10.29, 9.04, 11.13], [7.58, 0.92, 3.64], [0.62, 5.84, 6.72], [10.99, 0.78, 11.46], [11.46, 4.43, 7.14], [0.0, 12.53, 7.45], [7.66, 3.41, 7.68], [4.72, 10.31, 5.28], [13.83, 10.09, 10.31], [5.18, 0.23, 11.11], [10.65, 3.85, 2.38], [1.14, 8.02, 3.14], [3.31, 11.3, 8.7], [11.52, 7.08, 3.46], [11.85, 7.63, 8.34], [1.28, 13.63, 10.99], [2.13, 3.87, 4.04], [13.27, 8.41, 0.05]]}}, "density": {"method": "The volume that VASP's r²SCAN+rVV10 gave after the learned potential's quench.", "known_error": "It was about 4% under the measured density in 32 chalcogenide glasses and films.", "g_per_cm3": 3.76}, "thermal_conductivity": {"method": "Calculated by the harmonic theory of Allen and Feldman, in r²SCAN+rVV10 without spin, by our plane-wave PAW DFT code. That relaxed the cell's atoms again at its volume, to 0.003 eV/Å, and found its force constants by perturbation theory, at 300 eV and Γ. They were interpolated to 4×4×4 wavevectors, with the long-ranged forces of the Born charges. A mode's diffusivity sums its couplings to the others by the heat flux, and we gave that sum's delta function a Gaussian's standard deviation of 0.47 meV, which is four spacings of the lower half of the modes. The modes have Bose–Einstein statistics, and the structure is frozen at every temperature. Anharmonicity, the long free paths of sound waves, any electrons' heat and a film's interfaces are left out.", "known_error": "It usually reads low, and it failed its check on changes. For about 35 chalcogenide glasses and films at room temperature, it gave a median of about 0.75 of the measured value, and 0.6 to 1.15 for eight in ten. Most bulk selenides read about 0.7, as did Ge₂Sb₂Te₅, the best-measured film, while one laboratory's films and two Te-rich glasses mostly read high. It followed the changes among bulk Ge–Ga–Se glasses, but among like tellurides it did worse than assuming none. Other temperatures are unchecked, and many such glasses soften or crystallise below 600 K.", "at_300_k_w_per_m_k": 0.143, "along_x_y_and_z_at_300_k_w_per_m_k": [0.149, 0.118, 0.163], "by_temperature_w_per_m_k": {"100 K": 0.128, "150 K": 0.137, "200 K": 0.14, "250 K": 0.142, "300 K": 0.143, "400 K": 0.145, "500 K": 0.145, "600 K": 0.146}}, "dielectric_response": {"method": "Perturbation theory in r²SCAN+rVV10 by our DFT code, on one shifted k-point, with the ions' part from the harmonic modes at Γ. One soft mode can dominate that part in a cell.", "known_error": "These weren't checked against measurements, and defect levels in a quenched cell's gap can inflate them. In 99 chalcogenide cells the electronic constant was a median 6% above that of a method in VASP, and the static one 9%.", "electronic_dielectric_constant": 7.09, "static_dielectric_constant": 9.6, "mean_born_charges_e": {"As": 1.87, "S": -1.07, "Se": -1.03}}, "run_times": ["r²SCAN+rVV10 relaxation, perturbation theory with a field and Allen–Feldman sums in our DFT code (100 atoms): 612 s on 16 vCPUs (AMD EPYC)."]}